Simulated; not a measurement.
{"material": "amorphous La₄₆Hf₄₀Sc₁₄ oxide", "nominal_atomic_percent": {"Hf": 14.81, "La": 17.04, "O": 62.96, "Sc": 5.19}, "how_its_cells_were_made": "The learned potential PET-MAD-S 1.6 cooled 6 melts of about 99 atoms (starting temperature 4200 to 4500 K) at 93 to 290 K/ps, with its pressure corrected to DFT's, to 45% of their starting temperature, and then to 300 K in a few ps. VASP, in r²SCAN+rVV10 without spin, then relaxed each glass's atoms and volume at 0 K. Springs kept the hot anions from pairing. So fast a quench leaves more disorder than a real glass has, and the composition may really crystallise or unmix.", "cell": "Number 6 of 6. One cell's values scatter about the glass's.", "atoms_in_the_cell": {"Hf": 14, "La": 16, "O": 61, "Sc": 6}, "structure": {"method": "A learned potential's quench, last relaxed in r²SCAN+rVV10 by our DFT code.", "cubic_cell_side_angstrom": 11.091, "positions_angstrom": {"Hf": [[3.93, 4.69, 5.66], [8.56, 8.56, 1.7], [3.11, 1.23, 6.36], [7.9, 6.78, 10.04], [0.98, 3.09, 3.38], [10.85, 6.22, 8.79], [4.77, 1.2, 0.4], [2.94, 10.55, 9.58], [2.4, 11.0, 3.34], [9.95, 10.92, 4.41], [3.31, 8.33, 4.79], [2.78, 6.56, 10.02], [10.86, 0.82, 8.25], [0.96, 9.38, 6.54]], "La": [[0.97, 8.28, 1.56], [8.6, 8.9, 7.15], [10.56, 0.54, 0.8], [10.61, 6.74, 4.86], [7.29, 1.88, 6.34], [6.41, 6.62, 4.21], [5.03, 8.66, 1.07], [3.05, 5.73, 2.48], [1.7, 3.38, 10.94], [9.89, 5.21, 1.48], [5.03, 4.08, 8.91], [4.98, 8.23, 7.75], [8.42, 2.95, 9.85], [6.29, 4.57, 1.33], [6.25, 10.46, 4.05], [10.89, 3.4, 6.29]], "O": [[4.95, 10.58, 10.38], [1.37, 1.85, 7.27], [6.01, 2.35, 10.37], [1.39, 5.09, 9.19], [10.05, 9.23, 0.51], [6.88, 8.57, 2.83], [0.21, 2.7, 1.59], [5.28, 8.71, 5.38], [9.95, 7.48, 2.65], [8.82, 10.66, 2.61], [10.0, 5.27, 7.21], [5.8, 5.31, 6.31], [3.39, 0.9, 1.94], [9.51, 5.27, 10.05], [3.7, 9.45, 3.05], [3.03, 7.47, 0.81], [1.16, 10.22, 8.4], [6.77, 5.1, 10.23], [0.99, 5.63, 1.21], [3.66, 11.03, 7.73], [9.37, 2.01, 7.64], [7.48, 1.72, 3.87], [6.05, 10.96, 1.55], [8.14, 6.68, 0.97], [10.79, 11.07, 6.35], [3.54, 8.57, 9.59], [3.99, 6.15, 8.45], [11.06, 7.78, 7.27], [1.69, 7.55, 3.74], [4.07, 2.97, 6.83], [2.34, 10.34, 5.27], [4.63, 0.98, 4.85], [0.92, 7.48, 10.04], [1.36, 10.24, 10.96], [2.21, 1.71, 4.33], [7.2, 8.67, 10.88], [9.61, 10.47, 8.95], [6.81, 10.01, 8.14], [10.94, 1.95, 9.96], [8.2, 10.69, 5.46], [8.44, 3.71, 5.63], [5.25, 6.48, 2.08], [7.75, 5.01, 3.15], [1.92, 4.35, 5.03], [9.48, 7.75, 9.26], [10.57, 4.47, 3.77], [0.56, 10.63, 2.83], [10.62, 9.07, 4.99], [7.15, 3.57, 7.98], [3.12, 1.45, 10.3], [3.65, 4.87, 10.91], [8.27, 0.75, 11.01], [10.44, 1.87, 4.24], [3.95, 6.47, 4.69], [2.66, 3.45, 2.29], [4.74, 4.11, 4.01], [8.44, 3.07, 1.43], [8.35, 6.93, 5.64], [7.13, 7.01, 8.16], [2.65, 8.21, 6.64], [5.59, 2.4, 1.91]], "Sc": [[7.76, 5.3, 6.89], [8.68, 3.34, 3.69], [7.1, 10.49, 10.0], [10.94, 9.16, 9.75], [7.5, 1.26, 1.82], [4.17, 2.35, 3.31]]}}, "density": {"method": "The volume that VASP's r²SCAN+rVV10 gave after the learned potential's quench.", "known_error": "It was 4% from the measured density (root mean square) in 45 oxide glasses and dense films.", "g_per_cm3": 7.26}, "thermal_conductivity": {"method": "Calculated by the harmonic theory of Allen and Feldman, in r²SCAN+rVV10 without spin, by our plane-wave PAW DFT code. That relaxed the cell's atoms again at its volume, to 0.003 eV/Å, and found its force constants by perturbation theory, at 500 eV and Γ. They were interpolated to 4×4×4 wavevectors, with the long-ranged forces of the Born charges. A mode's diffusivity sums its couplings to the others by the heat flux, and we gave that sum's delta function a Gaussian's standard deviation of 0.99 meV, which is four spacings of the lower half of the modes. The modes have Bose–Einstein statistics, and the structure is frozen at every temperature. Anharmonicity, the long free paths of sound waves, any electrons' heat and a film's interfaces are left out.", "known_error": "It usually reads low, and it failed its check on films. For about 55 bulk oxide glasses at room temperature, it gave a median 0.8 of the measured value, and 0.65 to 1.1 for eight in ten. About a quarter of those were measured as diffusivities, which we multiplied by our own heat capacities. For 19 oxide and nitride films the median was 0.8 too, but that range was 0.5 to 1.6, and it predicted the changes between one laboratory's films no better than assuming none. In–Zn and In–Ga–Zn oxides read 0.45 to 0.75, and no oxide of Hf or Zr could be checked. Other temperatures are nearly unchecked, and the cold values can be much lower still, as Si₃N₄'s was at 100 K.", "cautions": ["Some of these results are doubtful; see the notes after them."], "at_300_k_w_per_m_k": 0.831, "along_x_y_and_z_at_300_k_w_per_m_k": [0.834, 0.837, 0.822], "by_temperature_w_per_m_k": {"100 K": 0.439, "150 K": 0.596, "200 K": 0.706, "250 K": 0.78, "300 K": 0.831, "400 K": 0.892, "500 K": 0.925, "600 K": 0.944}, "notes_on_the_results": {"cautions": ["In this cell, some interpolated modes away from Γ are imaginary, and are left out."]}}, "dielectric_response": {"method": "Perturbation theory in r²SCAN+rVV10 by our DFT code, on a shifted 2×2×2 mesh, with the ions' part from the harmonic modes at Γ. One soft mode can dominate that part in a cell.", "known_error": "These weren't themselves checked against measurements. In 356 oxide cells both constants were a median 2% above those of a method in VASP, whose static constant erred by about 25% against measured oxides. That one was 1.6 to 1.8 times too high for five of nine films with much La or Zr, and only 0.4 to 0.6 of the four highest measured constants, those of Nb₂O₅, SrTa₂O₆, LaLuO₃ and a bismuth borate.", "electronic_dielectric_constant": 4.37, "static_dielectric_constant": 24.4, "mean_born_charges_e": {"Hf": 4.85, "La": 4.18, "O": -2.58, "Sc": 3.76}}, "notes_on_the_results": {"remarks": ["1 of the 6 melts showed Bragg peaks at first, and ended amorphous only when cooled again, faster."]}, "run_times": ["r²SCAN+rVV10 relaxation, perturbation theory with a field and Allen–Feldman sums in our DFT code (97 atoms): 737 s on 16 vCPUs (AMD EPYC)."]}